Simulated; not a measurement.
{"material": "amorphous Ta₁O₂.₁₄N₀.₂₄ on monolayer WSe₂", "family": "amorphous insulators on monolayer channels", "design": {"channel": "WSe2", "host": "Ta", "guest": null, "share": 0.4, "nitrogen": 0.1}, "what": "one periodic stack of amorphous Ta₁O₂.₁₄N₀.₂₄ and monolayer WSe₂, with two interfaces", "formula": "Ta35W12H8N9O78Se24", "method": "A stack is periodic, with one perfect trigonal prismatic sheet of 12 formula units between the two faces of a film of the insulator. The film was melted and quenched alone by the learned potential PET-MAD, with every mass set to 25 u, and four hydrogens on each face, which extra anions balance (two H₂O in an oxide). Restraints kept it within 21 Å, the anions apart, and each hydrogen on an anion near its face. That potential, with D3's dispersion, laid the sheet on the film and set the stack's height. Then r²SCAN+rVV10 relaxed its atoms for up to about eight steps at Γ, and r²SCAN at one other k-point lined up the sheet and the film's middle by the potentials at their atoms. The insulator's edges are medians over 6 cells of the glass alone, which PET-MAD quenched and r²SCAN relaxed. They are from PBE0 with 1/ε∞ of exact exchange, in one snapshot of PET-MAD's zero-point and 300 K vibrations. The sheet is cut from the 2H crystal, as r²SCAN+rVV10 relaxes that. Its edges are the free sheet's in HSE06, each moved as spin–orbit coupling moves r²SCAN's. The code is our DFT code, but for the crystal, the spin–orbit shifts and the glass's ε∞, which are VASP's.", "check_against_measurements": {"summary": "This method failed its check, against 20 barriers for holes by photoemission on MoS₂ and WS₂ of one or more layers. A change of insulator was 1.31 eV off (root mean square), where 0.5 was allowed and predicting no change gives 1.28. The values were 1.0 eV off, and the worst, one each of TiO₂ and ZnO, 2.5 eV. Three changes of channel on silica were 0.95 eV off, against 0.57. Six conduction edges by internal photoemission were from 0.4 eV too low to 1.4 eV too high. These figures are from before hydrogen was tethered to the anions in the melt. The channel's gap, which the barrier for electrons subtracts, is unchecked, as are the density, the permittivity and the bonds.", "properties": {}}, "caveats": ["The barriers rest on the dipoles of the film's faces, which the potential and the assumed amount of hydrogen set, and the standard errors leave that out. The potential feels no long-range field, and nothing keeps a film unpolarised. So a stack's barriers are for the film's middle, between faces whose own can differ by 2 eV. An insulator that is grown on a sheet may meet it quite differently, and its screening of the sheet's gap isn't included.", "A stack has a gap if r²SCAN gives it over 0.3 eV at its one k-point. The others are averaged in, and the mean is unsound if they are the majority.", "By our own rule, a cell is partly crystallised if its cations' strongest Bragg peak is over half a perfect crystal's. Glassy ones have 0.15 to 0.4 of it, and some lie between.", "The hybrid's gaps of these glasses can miss those of real films by about 2 eV either way. Silica's is 9.9 eV against a measured 8.9 (Afanas'ev and Stesmans, 2000).", "The quick quench leaves defects in some films, such as molecules of water, or silicon with under four anions."], "this_stack": {"electron_barrier_ev": -0.133, "hole_barrier_ev": 3.156, "r2scan_gap_at_one_k_point_ev": 1.354}, "mean_of_all_stacks": {"electron_barrier_ev": 0.1, "hole_barrier_ev": 2.92, "percent_with_a_gap": 93.75}, "partly_crystallised": false, "strongest_bragg_peak_of_the_cations": 0.286, "closest_pair_across_without_hydrogen": {"atoms": "Se–O", "angstrom": 3.06}, "hydrogens_on_no_anion": 0, "oxygens_with_two_or_more_hydrogens": 2, "quench_ps": 13.8, "structure_from_learned_potential": {"lattice_angstrom": [[11.424, 0.0, 0.0], [-5.712, 9.894, 0.0], [0.0, 0.0, 26.109]], "sites_fractional": [["W", 0.1652, 0.6526, 0.0704], ["Se", 0.832, 0.32, 0.0063], ["Se", 0.8316, 0.3196, 0.1329], ["W", 0.3328, 0.9881, 0.0703], ["Se", 0.9994, 0.6527, 0.0064], ["Se", 0.9991, 0.6538, 0.1336], ["W", 0.1649, 0.1533, 0.0707], ["Se", 0.8328, 0.82, 0.0059], ["Se", 0.8333, 0.8195, 0.1325], ["W", 0.3326, 0.4866, 0.0703], ["Se", 0.9996, 0.1539, 0.0063], ["Se", 0.9975, 0.1531, 0.1338], ["W", 0.5007, 0.8197, 0.0704], ["Se", 0.166, 0.4867, 0.0065], ["Se", 0.1656, 0.4866, 0.1338], ["W", 0.499, 0.3202, 0.0701], ["Se", 0.1666, 0.9883, 0.0065], ["Se", 0.1653, 0.9862, 0.1339], ["W", 0.6663, 0.6529, 0.0697], ["Se", 0.3307, 0.319, 0.0073], ["Se", 0.3327, 0.3204, 0.1342], ["W", 0.8328, 0.9866, 0.0697], ["Se", 0.499, 0.6524, 0.0064], ["Se", 0.5004, 0.6537, 0.1338], ["W", 0.6652, 0.1532, 0.0699], ["Se", 0.3339, 0.8201, 0.0081], ["Se", 0.3329, 0.8203, 0.1337], ["W", 0.8323, 0.4869, 0.0699], ["Se", 0.499, 0.1541, 0.0061], ["Se", 0.4996, 0.1538, 0.1339], ["W", 0.9998, 0.8202, 0.0695], ["Se", 0.6658, 0.486, 0.0063], ["Se", 0.6658, 0.487, 0.1337], ["W", 0.999, 0.3201, 0.0698], ["Se", 0.6659, 0.9864, 0.0063], ["Se", 0.6662, 0.987, 0.1335], ["O", 0.7301, 0.4683, 0.7476], ["O", 0.8866, 0.3136, 0.7078], ["O", 0.1985, 0.4815, 0.5864], ["O", 0.4746, 0.5936, 0.5364], ["O", 0.429, 0.9905, 0.4365], ["O", 0.6907, 0.9539, 0.3141], ["N", 0.3967, 0.5149, 0.4164], ["Ta", 0.0512, 0.3795, 0.5456], ["O", 0.9665, 0.4986, 0.5541], ["Ta", 0.4637, 0.6703, 0.768], ["Ta", 0.5241, 0.1104, 0.3801], ["O", 0.8828, 0.8407, 0.6462], ["O", 0.9008, 0.5692, 0.6668], ["Ta", 0.544, 0.9311, 0.4687], ["Ta", 0.2967, 0.6071, 0.4246], ["O", 0.1566, 0.818, 0.8091], ["O", 0.3492, 0.0569, 0.7342], ["O", 0.7481, 0.8184, 0.5585], ["Ta", 0.7747, 0.388, 0.6957], ["O", 0.1686, 0.2111, 0.7431], ["N", 0.0707, 0.8201, 0.6002], ["O", 0.478, 0.2067, 0.301], ["Ta", 0.0257, 0.6764, 0.543], ["Ta", 0.3611, 0.3253, 0.3988], ["O", 0.1335, 0.4285, 0.7737], ["O", 0.4469, 0.6072, 0.8363], ["Ta", 0.4734, 0.108, 0.6745], ["O", 0.6201, 0.4869, 0.5769], ["O", 0.1523, 0.3562, 0.6781], ["Ta", 0.9453, 0.8934, 0.5717], ["N", 0.9262, 0.2404, 0.3309], ["Ta", 0.9996, 0.7579, 0.6747], ["Ta", 0.303, 0.3458, 0.7016], ["O", 0.6097, 0.2122, 0.7317], ["O", 0.9589, 0.2059, 0.8046], ["Ta", 0.603, 0.6609, 0.404], ["O", 0.4426, 0.767, 0.5932], ["O", 0.7779, 0.7362, 0.3719], ["Ta", 0.3161, 0.9451, 0.5699], ["O", 0.635, 0.3126, 0.6458], ["O", 0.1188, 0.5344, 0.3921], ["O", 0.4827, 0.9479, 0.7173], ["O", 0.6636, 0.6063, 0.4654], ["O", 0.3308, 0.2731, 0.5564], ["O", 0.5736, 0.4797, 0.365], ["O", 0.0069, 0.9611, 0.5041], ["N", 0.8835, 0.5627, 0.3708], ["Ta", 0.8292, 0.206, 0.3994], ["O", 0.9508, 0.9835, 0.3224], ["O", 0.4226, 0.2777, 0.8111], ["O", 0.4527, 0.9797, 0.3295], ["O", 0.4215, 0.0072, 0.8208], ["O", 0.4231, 0.6937, 0.6954], ["O", 0.9008, 0.0583, 0.7182], ["Ta", 0.1668, 0.1393, 0.5193], ["O", 0.3565, 0.9171, 0.6412], ["O", 0.7668, 0.8747, 0.2343], ["Ta", 0.5179, 0.1885, 0.7979], ["O", 0.8952, 0.6018, 0.8777], ["O", 0.4727, 0.9771, 0.5362], ["O", 0.4, 0.2482, 0.6786], ["Ta", 0.44, 0.4351, 0.851], ["O", 0.653, 0.7844, 0.7573], ["O", 0.2484, 0.0206, 0.5247], ["O", 0.9757, 0.4178, 0.247], ["Ta", 0.9746, 0.5375, 0.4225], ["N", 0.2256, 0.2576, 0.3487], ["O", 0.7002, 0.0265, 0.5125], ["O", 0.7396, 0.4225, 0.2814], ["O", 0.2023, 0.8124, 0.9012], ["O", 0.7745, 0.6808, 0.2785], ["Ta", 0.0217, 0.2608, 0.7353], ["O", 0.3549, 0.7499, 0.7823], ["O", 0.2226, 0.7454, 0.5525], ["O", 0.2551, 0.2277, 0.4554], ["Ta", 0.0868, 0.3648, 0.8432], ["O", 0.4793, 0.4224, 0.9143], ["O", 0.3659, 0.7286, 0.3705], ["O", 0.4033, 0.4388, 0.6372], ["O", 0.8795, 0.353, 0.4466], ["O", 0.4089, 0.4856, 0.7483], ["O", 0.8622, 0.6861, 0.5414], ["O", 0.9558, 0.5451, 0.7919], ["O", 0.61, 0.0674, 0.6336], ["N", 0.2306, 0.337, 0.866], ["O", 0.8845, 0.2486, 0.5789], ["O", 0.4141, 0.1303, 0.6043], ["Ta", 0.4939, 0.8351, 0.3157], ["O", 0.1407, 0.5524, 0.8656], ["Ta", 0.816, 0.3028, 0.2846], ["Ta", 0.0309, 0.158, 0.3504], ["O", 0.6768, 0.8742, 0.6609], ["O", 0.1724, 0.511, 0.4912], ["Ta", 0.6608, 0.6371, 0.5352], ["O", 0.6099, 0.8111, 0.4353], ["N", 0.387, 0.7404, 0.4793], ["O", 0.07, 0.072, 0.5892], ["O", 0.6376, 0.5365, 0.8297], ["O", 0.9554, 0.1396, 0.4155], ["O", 0.6534, 0.2536, 0.5394], ["O", 0.9473, 0.3039, 0.8949], ["O", 0.1578, 0.7975, 0.7093], ["Ta", 0.0604, 0.6513, 0.8453], ["Ta", 0.7651, 0.4848, 0.8221], ["Ta", 0.4649, 0.3327, 0.6063], ["O", 0.0371, 0.6835, 0.47], ["O", 0.434, 0.7849, 0.2539], ["Ta", 0.502, 0.8526, 0.6579], ["Ta", 0.3359, 0.6378, 0.5436], ["O", 0.0741, 0.2443, 0.5166], ["O", 0.7109, 0.2548, 0.3556], ["Ta", 0.6944, 0.1391, 0.566], ["Ta", 0.7408, 0.5473, 0.3282], ["Ta", 0.767, 0.8381, 0.3062], ["O", 0.7087, 0.171, 0.2443], ["O", 0.9122, 0.7942, 0.7322], ["O", 0.5709, 0.7109, 0.3317], ["O", 0.4564, 0.2261, 0.3993], ["Ta", 0.8053, 0.8769, 0.709], ["N", 0.6729, 0.2989, 0.8376], ["Ta", 0.306, 0.883, 0.7631], ["N", 0.6585, 0.0579, 0.4123], ["H", 0.7427, 0.9431, 0.2276], ["H", 0.3827, 0.1772, 0.2996], ["H", 0.9881, 0.4565, 0.2134], ["H", 0.4962, 0.1647, 0.2722], ["H", 0.2115, 0.2754, 0.8971], ["H", 0.856, 0.2356, 0.887], ["H", 0.2457, 0.7981, 0.9308], ["H", 0.2718, 0.889, 0.8823]]}, "structure_after_r2scan": {"lattice_angstrom": [[11.424, 0.0, 0.0], [-5.712, 9.894, 0.0], [0.0, 0.0, 26.109]], "sites_fractional": [["W", 0.1268, 0.5702, 0.0697], ["Se", 0.7934, 0.2367, 0.0051], ["Se", 0.7948, 0.2377, 0.133], ["W", 0.2944, 0.9046, 0.0697], ["Se", 0.9621, 0.571, 0.005], ["Se", 0.9602, 0.5712, 0.1333], ["W", 0.128, 0.072, 0.0697], ["Se", 0.7945, 0.7373, 0.0048], ["Se", 0.7944, 0.7363, 0.1327], ["W", 0.2961, 0.4053, 0.0694], ["Se", 0.9616, 0.071, 0.0051], ["Se", 0.9607, 0.0712, 0.1333], ["W", 0.4625, 0.7369, 0.0703], ["Se", 0.1284, 0.4043, 0.0056], ["Se", 0.1275, 0.4032, 0.1329], ["W", 0.4618, 0.2376, 0.0688], ["Se", 0.1279, 0.9063, 0.006], ["Se", 0.1272, 0.9041, 0.1335], ["W", 0.6278, 0.5703, 0.0688], ["Se", 0.2944, 0.238, 0.0053], ["Se", 0.296, 0.2382, 0.1333], ["W", 0.7951, 0.904, 0.0692], ["Se", 0.4615, 0.572, 0.0054], ["Se", 0.4629, 0.5708, 0.134], ["W", 0.6277, 0.0708, 0.0693], ["Se", 0.2958, 0.7364, 0.0071], ["Se", 0.2943, 0.7371, 0.1338], ["W", 0.7951, 0.4043, 0.069], ["Se", 0.4608, 0.0702, 0.0051], ["Se", 0.4616, 0.0712, 0.1333], ["W", 0.9612, 0.7373, 0.069], ["Se", 0.6291, 0.4042, 0.0048], ["Se", 0.6284, 0.4041, 0.1329], ["W", 0.9605, 0.237, 0.0688], ["Se", 0.6278, 0.9034, 0.0056], ["Se", 0.6288, 0.905, 0.1333], ["O", 0.7366, 0.4913, 0.7456], ["O", 0.898, 0.3413, 0.7056], ["O", 0.1737, 0.5013, 0.578], ["O", 0.475, 0.6185, 0.538], ["O", 0.4476, 0.0186, 0.436], ["O", 0.719, 0.9759, 0.3133], ["N", 0.4049, 0.5396, 0.4154], ["Ta", 0.0356, 0.3915, 0.5323], ["O", 0.9627, 0.5324, 0.5238], ["Ta", 0.4651, 0.6938, 0.7703], ["Ta", 0.5514, 0.1414, 0.3803], ["O", 0.8926, 0.8753, 0.6474], ["O", 0.9086, 0.5962, 0.6654], ["Ta", 0.5524, 0.9548, 0.4699], ["Ta", 0.3088, 0.6382, 0.4214], ["O", 0.1622, 0.8476, 0.8119], ["O", 0.3587, 0.0846, 0.7347], ["O", 0.7517, 0.8472, 0.5583], ["Ta", 0.7862, 0.4148, 0.6938], ["O", 0.1738, 0.2326, 0.7375], ["N", 0.0754, 0.8509, 0.6001], ["O", 0.5246, 0.2467, 0.3044], ["Ta", 0.033, 0.7176, 0.5355], ["Ta", 0.3795, 0.3497, 0.3998], ["O", 0.1401, 0.4512, 0.7739], ["O", 0.4496, 0.6275, 0.8371], ["Ta", 0.481, 0.1312, 0.6755], ["O", 0.631, 0.5179, 0.5789], ["O", 0.1688, 0.3954, 0.6781], ["Ta", 0.9485, 0.9222, 0.5729], ["N", 0.9542, 0.2612, 0.333], ["Ta", 0.0032, 0.7855, 0.6749], ["Ta", 0.3143, 0.3759, 0.6993], ["O", 0.6209, 0.2366, 0.73], ["O", 0.9657, 0.2295, 0.8017], ["Ta", 0.6104, 0.6822, 0.4057], ["O", 0.4332, 0.7812, 0.595], ["O", 0.7911, 0.7517, 0.3774], ["Ta", 0.318, 0.9641, 0.5722], ["O", 0.648, 0.3345, 0.6427], ["O", 0.1278, 0.5732, 0.3924], ["O", 0.4863, 0.9705, 0.7181], ["O", 0.6627, 0.6226, 0.4678], ["O", 0.3419, 0.2935, 0.5556], ["O", 0.5826, 0.4989, 0.3677], ["O", 0.019, 0.9814, 0.5051], ["N", 0.8727, 0.5572, 0.3932], ["Ta", 0.8528, 0.2202, 0.4025], ["O", 0.9736, 0.9983, 0.321], ["O", 0.4299, 0.303, 0.8053], ["O", 0.4835, 0.012, 0.3295], ["O", 0.4313, 0.0352, 0.8206], ["O", 0.4212, 0.7136, 0.697], ["O", 0.9024, 0.0826, 0.7177], ["Ta", 0.1772, 0.1615, 0.5192], ["O", 0.3583, 0.9386, 0.6434], ["O", 0.7819, 0.87, 0.2352], ["Ta", 0.528, 0.2155, 0.796], ["O", 0.9002, 0.6236, 0.8771], ["O", 0.4763, 0.9982, 0.5384], ["O", 0.4156, 0.2765, 0.6777], ["Ta", 0.4442, 0.4525, 0.8493], ["O", 0.6526, 0.8103, 0.7591], ["O", 0.2564, 0.041, 0.525], ["O", 0.0001, 0.4301, 0.2421], ["Ta", 0.9948, 0.558, 0.4378], ["N", 0.2479, 0.2759, 0.3491], ["O", 0.7054, 0.0646, 0.514], ["O", 0.7901, 0.4608, 0.2924], ["O", 0.2133, 0.8183, 0.9036], ["O", 0.8025, 0.6958, 0.2868], ["Ta", 0.0322, 0.2868, 0.7338], ["O", 0.3544, 0.7734, 0.7836], ["O", 0.2209, 0.7649, 0.5545], ["O", 0.2682, 0.2533, 0.4561], ["Ta", 0.0909, 0.3842, 0.8436], ["O", 0.4812, 0.4231, 0.9104], ["O", 0.3866, 0.76, 0.3682], ["O", 0.411, 0.4592, 0.6345], ["O", 0.9227, 0.357, 0.4557], ["O", 0.4162, 0.5112, 0.7482], ["O", 0.8659, 0.7165, 0.5417], ["O", 0.965, 0.5763, 0.7905], ["O", 0.6124, 0.088, 0.6339], ["N", 0.2368, 0.3567, 0.864], ["O", 0.875, 0.2899, 0.5723], ["O", 0.4174, 0.1492, 0.6055], ["Ta", 0.5224, 0.8663, 0.3146], ["O", 0.1401, 0.5693, 0.8645], ["Ta", 0.8539, 0.3336, 0.2867], ["Ta", 0.0531, 0.1719, 0.3502], ["O", 0.6747, 0.8898, 0.6612], ["O", 0.1813, 0.5359, 0.4847], ["Ta", 0.661, 0.6634, 0.5365], ["O", 0.6148, 0.8294, 0.4382], ["N", 0.3888, 0.7656, 0.4796], ["O", 0.0775, 0.103, 0.5882], ["O", 0.6436, 0.5626, 0.8275], ["O", 0.9713, 0.1439, 0.4146], ["O", 0.6289, 0.2781, 0.5392], ["O", 0.9538, 0.3156, 0.8945], ["O", 0.1594, 0.83, 0.7114], ["Ta", 0.0668, 0.676, 0.846], ["Ta", 0.7726, 0.5129, 0.8206], ["Ta", 0.4787, 0.3549, 0.6048], ["O", 0.0699, 0.7427, 0.4656], ["O", 0.4651, 0.8154, 0.2529], ["Ta", 0.5, 0.8703, 0.659], ["Ta", 0.3295, 0.6568, 0.543], ["O", 0.0763, 0.2606, 0.5146], ["O", 0.744, 0.2784, 0.3603], ["Ta", 0.681, 0.1703, 0.5658], ["Ta", 0.7609, 0.5669, 0.3396], ["Ta", 0.7901, 0.8535, 0.3074], ["O", 0.7253, 0.2023, 0.2524], ["O", 0.9052, 0.8103, 0.7319], ["O", 0.5906, 0.7347, 0.3333], ["O", 0.4757, 0.2505, 0.4011], ["Ta", 0.8055, 0.9011, 0.71], ["N", 0.6842, 0.3266, 0.8353], ["Ta", 0.3106, 0.9102, 0.7661], ["N", 0.6762, 0.0769, 0.4139], ["H", 0.747, 0.9263, 0.2226], ["H", 0.4303, 0.2183, 0.2986], ["H", 0.0438, 0.4215, 0.2119], ["H", 0.5547, 0.2163, 0.275], ["H", 0.2175, 0.2932, 0.8945], ["H", 0.8571, 0.2613, 0.8914], ["H", 0.2505, 0.7896, 0.9316], ["H", 0.2819, 0.9079, 0.8923]]}, "definitions": "The barrier for holes is the channel's valence edge less the insulator's, and that for electrons is the insulator's conduction edge less the channel's. By our own rule, the glass's valence edge passes over one filled level for every 20 anions, which in oxides usually puts it 0.2 to 0.7 eV under the highest, and with nitrogen can put it further. Its conduction edge passes over up to as many empty levels that are spread over fewer than ten atoms.", "run_times": ["r²SCAN and HSE06 on the channel in our DFT code, 2 runs (3 to 12 atoms): 24 to 45 s each on 16 vCPUs (AMD EPYC, Intel Xeon).", "melt, quench and vibrations of the glass with PET-MAD, 6 runs (98 atoms): 808 to 2,066 s each on 4 vCPUs (AMD EPYC, Intel Xeon).", "r²SCAN relaxation of the glass in our DFT code, 6 runs (98 atoms): 106 to 384 s each on 16 vCPUs (AMD EPYC).", "levels of the glass in our DFT code, once with HSE06 and twice with dielectric-dependent PBE0, 6 runs (98 atoms): 179 to 394 s each on 16 vCPUs (AMD EPYC).", "melt and quench of the film with PET-MAD, 16 runs (130 atoms): 721 to 2,483 s each on 4 vCPUs (AMD EPYC, Intel Xeon).", "relaxation of the sheet on the film with PET-MAD and D3, 16 runs (166 atoms): 182 to 641 s each on 4 vCPUs (AMD EPYC, Intel Xeon).", "r²SCAN+rVV10 relaxation of the stack in our DFT code, 16 runs (166 atoms): 84 to 147 s each on 16 vCPUs (AMD EPYC, Intel Xeon)."]}